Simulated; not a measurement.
{"material": "amorphous SiO₂/largely crystalline HfO₂ with an oxide layer of Ho, at 3.6×10¹⁴ cations/cm²", "family": "thinner and thicker dipole layers between amorphous silica and largely crystalline hafnia", "design": {"dopant": "Ho", "codopant": null, "share": 50, "cations": 4}, "added_cations_1e14_per_cm2": {"Ho": 3.63}, "method": "Learned potentials made this structure. NEP89 quenched the two films, and PET-MAD relaxed them, and then, with every mass set to 25 u, melted the middle of the stack at 5000 K, held it at 3200 K for 4.5 ps, cooled it to 1400 K in 9 ps and then to 100 K, and relaxed it. r²SCAN in our DFT code at 500 eV (PAW, Γ point, dipole correction) then relaxed it for up to 12 steps, towards 0.12 eV/Å. Atoms tagged 0 stayed where the potentials put them, and those tagged 2 moved as one body. The undoped stacks' and crystalline oxides' values were calculated beforehand in our DFT code, with the same PAW files. A threshold shift is the vacuum step of a blank, which is the same stack with a layer of HfO₂, less this stack's. The learned potential is poor for open 4f shells, so it melted Y in place of Ho, and only the DFT relaxation tells the two apart. There Ho is trivalent, with its 4f electrons held in the core, so their levels are left out of the gap. The blank's layer has as many cations as this one. What HSE06 adds to the blank is taken from a blank with eight. No cell was tested for whether bonds still join the silica to the hafnia.", "check_against_measurements": "At this dose the method failed its check. With La, Al and Y, mean shifts from the blank were 0.165 V off, where predicting no shift gives 0.166, though the three came out in the measured order. From the stack with no layer, which wasn't the check's zero, they were 0.05 V off. The measured values were interpolated or scaled from other doses, and the other elements and quantities are unchecked at this one. No measured shift was compared for Ho.", "limits": "There is no silicon channel, gate metal or fixed charge, and the layer was put at the interface by hand. The potentials have no explicit long-range electrostatics. PET-MAD's energies favour large dipoles more than r²SCAN's do, so it probably exaggerates differences between layers. The slab's free faces can set its gap. The melt's height is fixed by an assumed volume for each oxide, which the added thickness mostly repeats.", "note": "This is one small glass. Its step scatters from glass to glass by 0.6 to 1.2 V, depending on the layer, so only the mean of many is a prediction. A state's shares are as our DFT code divides it among the atoms, and another division would give other shares.", "caution": "Some of these results are doubtful; see the notes after them.", "zero_of_the_shifts": "The blank only adds HfO₂ to HfO₂, which should shift nothing, yet its vacuum step lies 0.21 ± 0.05 V from that of the stack with no layer, for an unknown cause. So the zero of these shifts is unsure by about that much, and those from the blank were mostly more negative than the measured ones. This layer's mean shift is negative from the blank and positive from the stack with no layer, so the calculation doesn't show which way it moves a threshold.", "threshold_shift_of_all_cells_V": {"mean": -0.063, "standard_error": 0.062, "cells": 128, "mean_from_the_stack_with_no_layer": 0.15}, "r2SCAN": {"vacuum_step_hafnia_less_silica_eV": -1.393, "slab_gap_eV": 3.752, "highest_filled_state_shares": {"Si": 0.0, "O": 0.96, "Hf": 0.04, "Ho": 0.0}, "lowest_empty_state_shares": {"Si": 0.0, "O": 0.39, "Hf": 0.61, "Ho": 0.0}, "threshold_shift_V": 0.727, "largest_force_left_eV_per_angstrom": 0.063, "dopants": {"Ho": {"effective_coordination_number": 4.94, "oxygen_bond_angstrom": 2.261, "share_of_its_oxygens_on_Si": 0.35, "share_of_its_oxygens_on_Hf": 0.82}}, "Si_O_Si_bridges": 44, "oxygens_on_one_Si": 8, "O_O_bonds": 0}, "structure_from_the_learned_potentials": {"cell_angstrom": [10.5, 10.5, 28.0], "elements": "Si O Si O O O O O O Si O O Si O O O Si O O O Si O O O Si O O O O O Si O Si Si Si Si Si Si O O O O O Si Si O O O Si O O Si O Si Si O O Si O Si O O O O Si O O O O O Si O O O O Hf O O O O Hf O O Hf O Hf Hf O O O O O Hf O Hf O Hf O Hf Hf Hf O Hf O Hf O Hf O Hf O O Hf O O Hf O Hf O O O O O O Hf Hf Hf Hf O O O O Hf O O O O O O O O O Hf O O Ho Ho O O O Ho O O Ho O", "tags": "1101011001111011100000001111101011110001110010010010100110011011100100011222211212221212111121121112121222112221121122111211122112222222111122121111111111", "positions_angstrom": [[8.729, 3.496, 12.903], [0.704, 1.757, 19.101], [9.562, 9.841, 6.586], [10.009, 8.146, 12.372], [8.583, 8.67, 5.978], [10.27, 3.966, 12.705], [1.177, 2.24, 14.213], [3.155, 3.699, 8.142], [9.185, 4.072, 5.882], [3.431, 5.195, 11.65], [2.34, 0.331, 9.87], [9.151, 10.082, 10.906], [7.351, 7.518, 9.778], [2.905, 9.26, 7.874], [3.336, 8.465, 10.477], [6.178, 3.341, 10.194], [2.321, 9.269, 9.485], [1.441, 1.63, 7.577], [7.373, 2.01, 6.061], [2.531, 6.176, 7.591], [7.741, 3.559, 6.512], [5.068, 5.57, 7.871], [2.299, 7.861, 5.651], [6.284, 1.317, 8.332], [1.888, 1.504, 10.859], [1.62, 2.816, 9.917], [8.924, 7.585, 10.134], [3.019, 1.526, 12.047], [7.287, 9.245, 12.957], [8.574, 0.166, 7.603], [6.009, 9.208, 11.995], [7.752, 3.458, 8.168], [3.275, 8.151, 12.1], [7.124, 2.438, 9.241], [4.368, 1.044, 12.89], [9.28, 1.147, 11.222], [7.122, 0.737, 7.076], [2.515, 6.272, 5.974], [0.587, 4.054, 7.597], [0.386, 1.332, 11.477], [5.326, 2.191, 13.502], [3.345, 5.395, 10.029], [2.121, 0.061, 5.673], [1.067, 1.28, 6.008], [6.421, 4.704, 11.068], [4.037, 5.784, 5.497], [10.129, 0.573, 5.674], [0.812, 8.737, 9.938], [3.575, 5.255, 8.426], [0.416, 9.106, 7.098], [8.22, 3.527, 14.451], [7.108, 8.424, 6.677], [7.706, 4.395, 12.029], [5.492, 5.781, 6.311], [1.964, 9.177, 6.548], [6.424, 8.585, 10.566], [4.83, 8.284, 12.705], [1.657, 3.068, 8.313], [7.347, 8.009, 8.237], [1.226, 3.707, 13.441], [6.796, 6.02, 10.17], [6.373, 9.893, 6.518], [2.942, 6.575, 12.325], [2.42, 4.111, 12.383], [9.938, 8.636, 10.841], [0.985, 2.749, 5.299], [1.237, 5.369, 5.426], [8.429, 1.884, 10.05], [6.233, 7.219, 6.045], [6.572, 4.59, 5.985], [0.334, 4.105, 5.996], [5.029, 4.92, 11.901], [9.887, 4.457, 16.684], [2.411, 8.31, 20.88], [0.648, 3.377, 22.696], [4.16, 7.197, 21.167], [5.905, 5.79, 20.682], [3.714, 9.894, 18.466], [2.088, 6.323, 17.152], [7.664, 0.57, 22.632], [5.791, 6.375, 18.502], [4.156, 3.381, 22.694], [0.654, 0.568, 22.638], [4.153, 1.946, 21.169], [0.924, 9.818, 18.235], [0.66, 7.194, 21.174], [9.767, 0.49, 18.41], [7.652, 3.38, 22.692], [7.654, 4.614, 18.35], [0.671, 4.476, 19.071], [0.696, 7.151, 19.101], [2.822, 8.692, 16.148], [9.402, 4.53, 22.269], [10.393, 8.668, 15.034], [6.169, 3.202, 18.291], [2.398, 0.533, 20.684], [9.665, 5.589, 18.666], [1.98, 1.05, 16.453], [8.768, 8.203, 13.952], [2.402, 4.529, 22.269], [2.505, 5.03, 18.595], [5.904, 3.061, 20.874], [0.841, 2.818, 16.218], [4.152, 5.821, 22.635], [0.65, 1.943, 21.167], [4.166, 8.629, 22.696], [8.015, 4.925, 16.03], [7.347, 1.73, 18.991], [5.905, 4.531, 22.263], [7.659, 8.63, 22.693], [5.91, 8.313, 20.872], [2.513, 1.114, 18.351], [9.794, 1.556, 16.746], [9.403, 5.79, 20.688], [2.316, 8.284, 18.118], [5.808, 0.552, 16.624], [9.413, 9.782, 22.265], [9.413, 8.311, 20.88], [4.479, 1.813, 18.917], [5.799, 8.512, 17.748], [7.357, 8.844, 15.441], [0.664, 8.626, 22.701], [3.896, 7.061, 19.014], [5.802, 10.483, 18.546], [7.827, 8.174, 17.236], [7.655, 1.946, 21.163], [5.912, 9.779, 22.264], [7.638, 7.092, 19.092], [2.36, 3.274, 17.53], [5.907, 0.537, 20.682], [7.651, 5.822, 22.641], [7.66, 7.196, 21.168], [4.156, 0.57, 22.637], [2.401, 3.058, 20.884], [9.408, 0.536, 20.677], [2.396, 5.785, 20.686], [2.25, 9.046, 12.91], [6.538, 3.381, 16.35], [6.605, 6.342, 16.629], [3.988, 0.136, 14.228], [0.654, 5.818, 22.646], [2.411, 9.779, 22.269], [9.364, 6.866, 17.089], [9.402, 3.064, 20.875], [1.723, 10.113, 14.708], [4.987, 9.192, 15.593], [5.299, 0.167, 11.846], [1.286, 4.596, 14.809], [4.702, 4.63, 18.467], [6.792, 1.791, 14.929], [8.044, 9.855, 18.267], [8.778, 6.302, 14.604], [0.506, 6.496, 15.586], [8.615, 1.859, 12.577]]}, "structure_after_r2SCAN": {"cell_angstrom": [10.5, 10.5, 28.0], "elements": "Si O Si O O O O O O Si O O Si O O O Si O O O Si O O O Si O O O O O Si O Si Si Si Si Si Si O O O O O Si Si O O O Si O O Si O Si Si O O Si O Si O O O O Si O O O O O Si O O O O Hf O O O O Hf O O Hf O Hf Hf O O O O O Hf O Hf O Hf O Hf Hf Hf O Hf O Hf O Hf O Hf O O Hf O O Hf O Hf O O O O O O Hf Hf Hf Hf O O O O Hf O O O O O O O O O Hf O O Ho Ho O O O Ho O O Ho O", "tags": "1101011001111011100000001111101011110001110010010010100110011011100100011222211212221212111121121112121222112221121122111211122112222222111122121111111111", "positions_angstrom": [[8.876, 3.665, 12.734], [0.838, 2.43, 18.74], [9.562, 9.841, 6.586], [10.178, 8.268, 12.257], [8.583, 8.67, 5.978], [10.371, 4.165, 12.379], [1.237, 2.602, 14.044], [3.155, 3.699, 8.142], [9.185, 4.072, 5.882], [3.559, 5.396, 11.608], [2.355, 0.396, 9.84], [9.267, 10.169, 10.764], [7.372, 7.537, 9.758], [2.905, 9.26, 7.874], [3.416, 8.602, 10.484], [6.135, 3.37, 10.147], [2.375, 9.331, 9.467], [1.441, 1.63, 7.577], [7.373, 2.01, 6.061], [2.531, 6.176, 7.591], [7.741, 3.559, 6.512], [5.068, 5.57, 7.871], [2.299, 7.861, 5.651], [6.284, 1.317, 8.332], [1.924, 1.58, 10.821], [1.558, 2.876, 9.906], [8.939, 7.65, 10.124], [3.123, 1.746, 11.914], [7.415, 9.546, 12.654], [8.574, 0.166, 7.603], [6.059, 9.411, 11.833], [7.752, 3.458, 8.168], [3.379, 8.358, 12.114], [7.109, 2.448, 9.238], [4.54, 1.314, 12.661], [9.345, 1.214, 11.193], [7.122, 0.737, 7.076], [2.515, 6.272, 5.974], [0.587, 4.054, 7.597], [0.458, 1.355, 11.506], [5.593, 2.402, 13.207], [3.402, 5.529, 10.0], [2.121, 0.061, 5.673], [1.067, 1.28, 6.008], [6.465, 4.744, 10.974], [4.037, 5.784, 5.497], [10.129, 0.573, 5.674], [0.878, 8.746, 9.829], [3.575, 5.255, 8.426], [0.416, 9.106, 7.098], [8.465, 3.877, 14.287], [7.108, 8.424, 6.677], [7.788, 4.448, 11.856], [5.492, 5.781, 6.311], [1.964, 9.177, 6.548], [6.374, 8.57, 10.502], [4.928, 8.591, 12.736], [1.657, 3.068, 8.313], [7.347, 8.009, 8.237], [1.27, 4.02, 13.229], [6.847, 6.028, 10.056], [6.373, 9.893, 6.518], [3.132, 6.767, 12.341], [2.531, 4.318, 12.258], [10.015, 8.703, 10.728], [0.985, 2.749, 5.299], [1.237, 5.369, 5.426], [8.417, 1.931, 10.068], [6.233, 7.219, 6.045], [6.572, 4.59, 5.985], [0.334, 4.105, 5.996], [5.137, 5.07, 11.858], [9.97, 5.076, 16.448], [2.582, 9.007, 20.534], [0.819, 4.073, 22.349], [4.331, 7.893, 20.821], [6.076, 6.486, 20.335], [3.884, 10.511, 18.204], [2.195, 6.902, 16.8], [7.835, 1.266, 22.286], [5.974, 6.971, 18.153], [4.327, 4.077, 22.347], [0.825, 1.264, 22.292], [4.324, 2.642, 20.822], [1.08, 10.449, 17.998], [0.831, 7.89, 20.827], [9.916, 1.089, 18.144], [7.823, 4.076, 22.345], [7.705, 5.262, 17.979], [0.824, 5.145, 18.774], [0.882, 7.803, 18.776], [2.979, 9.288, 15.918], [9.573, 5.226, 21.922], [10.521, 9.231, 14.762], [6.254, 3.782, 17.951], [2.569, 1.23, 20.337], [9.818, 6.243, 18.32], [2.104, 1.61, 16.208], [8.895, 8.668, 13.738], [2.573, 5.225, 21.922], [2.655, 5.653, 18.262], [6.075, 3.758, 20.527], [0.92, 3.35, 16.008], [4.323, 6.517, 22.288], [0.821, 2.64, 20.82], [4.337, 9.325, 22.349], [8.091, 5.411, 15.748], [7.524, 2.399, 18.66], [6.076, 5.227, 21.916], [7.83, 9.326, 22.347], [6.081, 9.01, 20.526], [2.675, 1.734, 18.071], [9.861, 2.106, 16.456], [9.574, 6.486, 20.342], [2.466, 8.901, 17.844], [5.913, 1.081, 16.341], [9.584, 10.478, 21.918], [9.584, 9.008, 20.534], [4.635, 2.461, 18.598], [5.975, 9.093, 17.452], [7.529, 9.542, 15.17], [0.836, 9.323, 22.354], [4.063, 7.698, 18.668], [5.951, 11.049, 18.25], [8.023, 8.793, 16.932], [7.826, 2.642, 20.816], [6.084, 10.475, 21.917], [7.834, 7.709, 18.75], [2.499, 3.884, 17.233], [6.078, 1.233, 20.335], [7.822, 6.518, 22.294], [7.831, 7.893, 20.822], [4.327, 1.266, 22.291], [2.572, 3.754, 20.537], [9.579, 1.233, 20.331], [2.567, 6.482, 20.339], [2.328, 9.244, 12.886], [6.62, 3.888, 16.01], [6.779, 6.976, 16.271], [4.101, 0.506, 14.016], [0.825, 6.515, 22.299], [2.582, 10.475, 21.923], [9.621, 7.577, 16.796], [9.573, 3.76, 20.529], [1.858, 10.63, 14.493], [5.12, 9.633, 15.345], [5.342, 0.351, 11.585], [1.24, 5.01, 14.524], [4.839, 5.264, 18.122], [7.0, 2.168, 14.737], [8.184, 10.464, 17.994], [8.867, 6.792, 14.384], [0.643, 7.019, 15.261], [8.749, 1.993, 12.566]]}, "notes_on_the_results": {"known_limit": "Where our DFT code holds a lanthanide's 4f shell in the core, it uses pslibrary's PAW files with an added f projector. That projector was set by agreement with VASP, so a repeat in VASP isn't wholly independent. "}, "run_times": ["melt and quench of 2 cells with the learned potential PET-MAD, 64 runs (154 atoms): 1,901 to 5,498 s each on 4 vCPUs (AMD EPYC, Intel Xeon).", "r²SCAN relaxation in our DFT code, 128 runs (154 atoms): 103 to 530 s each on 16 vCPUs (AMD EPYC, Intel Xeon).", "HSE06 single point in our DFT code, 4 runs (154 atoms): 610 to 1,066 s each on 16 vCPUs (AMD EPYC, Intel Xeon)."]}